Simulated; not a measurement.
{"formula": "Cs4CrCl6", "space_group": "P4/mnc", "property": "a calculation that gave no result", "of": {"calculation": "magnetocrystalline anisotropy", "settings": {"functional": "r2SCAN", "self-consistent": false}}, "method": {"name": "magnetocrystalline anisotropy, for the crystal as relaxed in r²SCAN+U+rVV10 (U = 1 eV on Cr)", "program": "dft"}, "notes": ["The remaining notes are on the crystal's structure and ground state.", "In our tests on five chlorides and bromides, the gap in r²SCAN with a U was up to 1.5 eV too narrow.", "r²SCAN+U+rVV10 can choose the wrong magnetic order, or give one to a crystal that really has none."], "caution": "The crystal's structure or ground state is in some doubt; see the notes after the results.", "structure": {"cell": {"a": 9.024, "c": 9.468}, "sites": [["Cs", "8g", 0.154, 0.654, 0.25], ["Cr", "2a", 0, 0, 0], ["Cl", "4e", 0, 0, 0.2523], ["Cl", "8h", 0.1071, 0.2799, 0]], "relaxed_in": "r²SCAN+U+rVV10 (U = 1 eV on Cr)", "starting_structure": "a guess, made by putting other elements into a known structure and scaling its cell"}, "ground_state": {"method": "r²SCAN+U+rVV10", "program": "dft", "energy_above_hull_meV_per_atom": 61, "magnetic_order": "ferromagnetic", "kind_of_order_is_decided_in_this_method": false}, "notes_on_the_results": {"notes": ["The anisotropy is not settled, since the spins' response to spin–orbit coupling comes out unstable in second variation. Self-consistent runs, which don't need that response, weren't made. An unstable response may be the method's fault, or the calculated collinear order may be no minimum.", "The remaining notes are on the crystal's structure and ground state.", "The magnetic order is undecided, since the lowest states are too close to rank with confidence. The spins lie 7.9 Å or more apart and hardly couple, so they would be paramagnetic at all but the lowest temperatures.", "The gap depends on the order: in r²SCAN+U+rVV10 and on the same k-points, another state, with opposed spins and no net moment, has a gap that is 0.05 eV wider."]}, "run_times": {"this_calculation": ["r²SCAN single point with force-theorem magnetic anisotropy, stopped by an error, 3 runs (22 atoms, 3×3×3 k-mesh, spin-polarised): 51 s to 1.8 min each on 16 vCPUs (Intel Xeon), summing to 3.8 min.", "r²SCAN single point (22 atoms, 3×3×3 k-mesh, spin-polarised): 2.1 min on 4 vCPUs (Intel Xeon).", "pymatgen, Ewald sums of magnetic dipoles: 1 s on 4 vCPUs (AMD EPYC).", "Together these used 69 vCPU-minutes."]}}